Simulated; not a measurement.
{"formula": "Li", "space_group": "Im-3m", "property": "relaxed structure and ground state", "method": {"name": "r²SCAN+rVV10", "program": "dft", "in_general": "The crystal is relaxed with density functional theory in a plane-wave PAW code, using r²SCAN+rVV10, with spin. That is r²SCAN, a meta-GGA functional, with the nonlocal rVV10 term for dispersion forces. DFT starts from a learned potential's guess (PET-MAD or PET-OMat) where that lies near the starting structure, and from the starting structure too where the guess goes far. A few collinear magnetic orders are tried wherever a moment survives, and the relaxation keeps the starting symmetry unless such an order lowers it. All this is at 0 K, for perfectly ordered crystals, without zero-point energy, spin–orbit coupling or a Hubbard U."}, "structure": {"cell": {"a": 3.474}, "sites": [["Li", "2a", 0, 0, 0]], "relaxed_in": "r²SCAN+rVV10", "starting_structure": "a measured one from the Crystallography Open Database", "before_relaxation": {"space_group": "Im-3m", "cell": {"a": 3.509}, "sites": [["Li", "2a", 0, 0, 0]]}}, "values": {"volume_Å3_per_atom": 20.97, "density_g_per_cm3": 0.55, "formation_energy_eV_per_atom": 0.0, "cohesive_energy_eV_per_atom": 1.62, "band_gap_eV": 0.0, "magnetic_order": "none"}, "measured": ["Measured at 293 K: a = 3.509 Å (Covington and Montgomery, The Journal of Chemical Physics, 1957; COD 9012448). The relaxed volume is 3.0% smaller."], "notes_on_the_results": {"notes": ["Relaxed Li: space group Im-3m, 1 atom in the primitive cell, 20.97 Å³ per atom, 0.55 g/cm³", "Neighbours: Li has 8 Li at 3.01 Å [cube].", "Formation energy: 0.000 eV per atom, from bcc Li (space group Im-3m).", "Magnetism: no moments survive from a start with parallel spins. The first, coarse run had moments, which died in the relaxation.", "Band gap (r²SCAN+rVV10): none, so it is a metal. The density of states at the Fermi level, averaged over about 0.1 eV, is 0.43 per eV per atom."]}, "run_times": {"this_calculation": ["r²SCAN+rVV10 single point (1 atom, 8×8×8 k-mesh, spin-polarised): 2 s on 4 vCPUs (AMD EPYC).", "r²SCAN+rVV10 relaxation, 3 runs (1 atom): from 2 s (22×22×22 k-mesh, 2 steps) to 7 s (16×16×16 k-mesh, spin-polarised, 5 steps) on 4 vCPUs (AMD EPYC), summing to 16 s.", "r²SCAN+rVV10 single point with band energies (1 atom, 13×13×13 k-mesh, bands at 331 k-points): 1 s on 4 vCPUs (AMD EPYC).", "Together these used 76 vCPU-seconds."]}}